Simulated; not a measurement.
{"formula": "Pt5GaBi", "space_group": "P4/mmm", "property": "electric field gradients and quadrupole couplings", "method": {"name": "r²SCAN", "program": "dft", "known_error": "These runs use's own PAW data, which differ from the ground state's."}, "notes": ["Spin–orbit coupling is left out, which can move the gradients at and beside Pt and Bi. In our tests it moved some heavy elements' by next to nothing, and Bi's in Bi₂Se₃ by over half."], "caution": "Some of these results are doubtful; see the notes after them.", "values": {"sites": {"Pt1": {"Vzz_1e21_V_per_m2": -12.6, "asymmetry": 0.0}, "Pt2": {"Vzz_1e21_V_per_m2": 13.6, "asymmetry": 0.11}, "Ga": {"Vzz_1e21_V_per_m2": -1.51, "asymmetry": 0.0, "isotope": "69Ga", "quadrupole_coupling_size_MHz": 6.26, "highest_NQR_line_MHz": 3.13}, "Bi": {"Vzz_1e21_V_per_m2": -9.41, "asymmetry": 0.0, "Vzz_axis": "along c", "isotope": "209Bi", "quadrupole_coupling_size_MHz": 96.1, "highest_NQR_line_MHz": 16.0}}}, "structure": {"cell": {"a": 3.969, "c": 7.758}, "sites": [["Pt", "1a", 0, 0, 0], ["Pt", "4i", 0, 0.5, 0.2437], ["Ga", "1c", 0.5, 0.5, 0], ["Bi", "1b", 0, 0, 0.5]], "relaxed_in": "r²SCAN", "starting_structure": "a guess, made by putting other elements into another crystal's structure, and relaxing or resizing it with learned potentials"}, "ground_state": {"method": "r²SCAN", "program": "dft", "energy_above_hull_meV_per_atom": 84, "magnetic_order": "none"}, "notes_on_the_results": {"notes": ["The gradients are for atoms at rest. Vzz is the tensor's principal value of largest size. A coupling is the size of eQVzz/h, for the isotope's tabulated quadrupole moment Q (Stone, IAEA, INDC(NDS)-0833, 2021, and for Bi arXiv:2503.19488). A site's number counts its element's sites in the structure's order.", "By Löwdin's projections in the DFT code, Bi's p orbital along the axis of Vzz holds 1.12 electrons, and the two across it 1.07 each on average. These counts move charge from anions to cations, so they compare only between sites with like neighbours, and to about 0.03 electron. In our tests an imbalance of under 0.2 electron followed the gradient poorly.", "The gradient at Pt1 and Pt2 is what is left of large parts that cancel.", "At Pt1, Pt2 and Ga, a coarser mesh of k-points may change the gradient by up to a quarter, or by 0.04 × 10²¹ V/m² where it is small.", "We haven't compared a gradient at Pt1 and Pt2 with measurement, so the known error doesn't cover it."]}, "run_times": {"this_property": ["r²SCAN single point with electric field gradients (7 atoms, 3,150 k-points): 52 s on 4 vCPUs (Intel Xeon).", "r²SCAN single point with electric field gradients on a coarser k-mesh as a check (7 atoms, 1,536 k-points): 55 s on 4 vCPUs (Intel Xeon).", "r²SCAN single point (7 atoms, 810 k-points): 29 s on 4 vCPUs (Intel Xeon).", "Together these used 9.1 vCPU-minutes."]}}